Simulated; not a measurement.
{"series": "Wet etching by water, with 3 further water molecules: Si(SiH₃)–SiH₃, with OH or F on the centre", "what_changes": "the number of F groups on the centre", "about": "These values are gathered from the members' own records, and the series may have further members that aren't given here. A pair of members is compared in the methods that have both. The methods disagree on it if two put it in opposite orders, each by more than any stated margin, and it's otherwise too close to tell if one is within that margin. Signs are counted likewise. A percentage is null where the mean size is within the margin. Agreement between methods doesn't show that they're right.", "quantities": [{"quantity": "the free-energy barrier at 25 °C, in kJ/mol, as the largest rise from the separate reactants, their complex or an intermediate", "methods_and_checks": ["Each cluster is a free molecule, whose name gives the bond that breaks after a dash, or as atoms 1 and 2 of its SMILES, and one step's rate isn't a film's etch rate. The functionals' values are def2-TZVPD single points by PySCF 2.15.1, in SMD water unless another continuum is named, on B3LYP-D4's structures, which a learned potential proposed, and with B3LYP-D4's vibrations. Any CCSD(T) is Psi4 1.11's DLPNO, with MP2's correction to the basis limit and ωB97M-V's solvation. The separate reactants are the cluster alone, and the etchant with its waters, each at 1 mol/L but for water, which is pure. Every method's barrier is along the path whose top is the lowest found by ωB97M-V, though it may start from a minimum beside that path, and every method's highest free energy is on that same path, which needn't be the lowest by the other methods. These calculations missed their check against measurements. ωB97M-V's barriers are 13 kJ/mol (17%) off on average for molecules in water, and order 49 of 53 clearly different pairs rightly, but its differences are about as far off as the measured ones are large. Against films' etch rates it's 27 kJ/mol (30%) off for Si, Ge and their compounds, and 44 (54%) too low for metals' oxides. It orders only 24 of 35 clear pairs of films rightly, and wrongly makes nitride faster than silica in dilute HF, and Ge slower than Si in H₂O₂."], "members": [{"member": "Si(SiH₃)(OH)₂–SiH₃", "note": "Direct.", "ωB97M-V": 86.9, "PBE0-D3(BJ)": 82.9, "r²SCAN-D4": 78.1, "LC-ωPBE-D3(BJ)": 101.0, "CCSD(T)": 100.7, "ωB97M-V in C-PCM": 93.7}, {"member": "Si(SiH₃)(OH)F–SiH₃", "note": "Associative.", "ωB97M-V": 80.4, "PBE0-D3(BJ)": 79.0, "r²SCAN-D4": 72.8, "LC-ωPBE-D3(BJ)": 94.9, "CCSD(T)": 95.3, "ωB97M-V in C-PCM": 90.5}, {"member": "Si(SiH₃)F₂–SiH₃", "note": "Associative.", "ωB97M-V": 79.3, "PBE0-D3(BJ)": 77.0, "r²SCAN-D4": 71.2, "LC-ωPBE-D3(BJ)": 90.7, "CCSD(T)": 96.7, "ωB97M-V in C-PCM": 94.1}], "agreement": {"margin": 4.0, "all methods": {"on_each_member's_sign": {"agree": 3, "disagree": 0}, "on_each_pair's_order": {"agree": 0, "disagree": 0, "too_close_to_tell": 3}}, "PBE0-D3(BJ) against ωB97M-V": {"on_each_member's_sign": {"agree": 3, "disagree": 0}, "on_each_pair's_order": {"agree": 1, "disagree": 0, "too_close_to_tell": 2}, "mean_difference": -2.57, "mean_absolute_difference_as_percent_of_the_mean_size": 3.1, "mean_absolute_difference_in_changes_between_members_as_percent_of_their_mean_size": 34.2}, "r²SCAN-D4 against ωB97M-V": {"on_each_member's_sign": {"agree": 3, "disagree": 0}, "on_each_pair's_order": {"agree": 2, "disagree": 0, "too_close_to_tell": 1}, "mean_difference": -8.17, "mean_absolute_difference_as_percent_of_the_mean_size": 9.9, "mean_absolute_difference_in_changes_between_members_as_percent_of_their_mean_size": 15.8}, "LC-ωPBE-D3(BJ) against ωB97M-V": {"on_each_member's_sign": {"agree": 3, "disagree": 0}, "on_each_pair's_order": {"agree": 2, "disagree": 0, "too_close_to_tell": 1}, "mean_difference": 13.3, "mean_absolute_difference_as_percent_of_the_mean_size": 16.2, "mean_absolute_difference_in_changes_between_members_as_percent_of_their_mean_size": 40.8}, "CCSD(T) against ωB97M-V": {"on_each_member's_sign": {"agree": 3, "disagree": 0}, "on_each_pair's_order": {"agree": 1, "disagree": 0, "too_close_to_tell": 2}, "mean_difference": 15.4, "mean_absolute_difference_as_percent_of_the_mean_size": 18.7, "mean_absolute_difference_in_changes_between_members_as_percent_of_their_mean_size": 47.4}, "ωB97M-V in C-PCM against ωB97M-V": {"on_each_member's_sign": {"agree": 3, "disagree": 0}, "on_each_pair's_order": {"agree": 0, "disagree": 0, "too_close_to_tell": 3}, "mean_difference": 10.6, "mean_absolute_difference_as_percent_of_the_mean_size": 12.9, "mean_absolute_difference_in_changes_between_members_as_percent_of_their_mean_size": 105.3}}}, {"quantity": "the path's highest free energy above the separate reactants at 25 °C, in kJ/mol", "methods_and_checks": ["Each cluster is a free molecule, whose name gives the bond that breaks after a dash, or as atoms 1 and 2 of its SMILES, and one step's rate isn't a film's etch rate. The functionals' values are def2-TZVPD single points by PySCF 2.15.1, in SMD water unless another continuum is named, on B3LYP-D4's structures, which a learned potential proposed, and with B3LYP-D4's vibrations. Any CCSD(T) is Psi4 1.11's DLPNO, with MP2's correction to the basis limit and ωB97M-V's solvation. The separate reactants are the cluster alone, and the etchant with its waters, each at 1 mol/L but for water, which is pure. Every method's barrier is along the path whose top is the lowest found by ωB97M-V, though it may start from a minimum beside that path, and every method's highest free energy is on that same path, which needn't be the lowest by the other methods. These calculations missed their check against measurements. ωB97M-V's barriers are 13 kJ/mol (17%) off on average for molecules in water, and order 49 of 53 clearly different pairs rightly, but its differences are about as far off as the measured ones are large. Against films' etch rates it's 27 kJ/mol (30%) off for Si, Ge and their compounds, and 44 (54%) too low for metals' oxides. It orders only 24 of 35 clear pairs of films rightly, and wrongly makes nitride faster than silica in dilute HF, and Ge slower than Si in H₂O₂."], "members": [{"member": "Si(SiH₃)(OH)₂–SiH₃", "ωB97M-V": 86.9, "PBE0-D3(BJ)": 82.9, "r²SCAN-D4": 78.1, "LC-ωPBE-D3(BJ)": 101.0, "CCSD(T)": 100.7, "ωB97M-V in C-PCM": 93.7}, {"member": "Si(SiH₃)(OH)F–SiH₃", "ωB97M-V": 80.4, "PBE0-D3(BJ)": 79.0, "r²SCAN-D4": 72.8, "LC-ωPBE-D3(BJ)": 94.9, "CCSD(T)": 95.3, "ωB97M-V in C-PCM": 90.5}, {"member": "Si(SiH₃)F₂–SiH₃", "ωB97M-V": 79.3, "PBE0-D3(BJ)": 77.0, "r²SCAN-D4": 71.2, "LC-ωPBE-D3(BJ)": 90.7, "CCSD(T)": 96.7, "ωB97M-V in C-PCM": 94.1}], "agreement": {"margin": 4.0, "all methods": {"on_each_member's_sign": {"agree": 3, "disagree": 0}, "on_each_pair's_order": {"agree": 0, "disagree": 0, "too_close_to_tell": 3}}, "PBE0-D3(BJ) against ωB97M-V": {"on_each_member's_sign": {"agree": 3, "disagree": 0}, "on_each_pair's_order": {"agree": 1, "disagree": 0, "too_close_to_tell": 2}, "mean_difference": -2.57, "mean_absolute_difference_as_percent_of_the_mean_size": 3.1, "mean_absolute_difference_in_changes_between_members_as_percent_of_their_mean_size": 34.2}, "r²SCAN-D4 against ωB97M-V": {"on_each_member's_sign": {"agree": 3, "disagree": 0}, "on_each_pair's_order": {"agree": 2, "disagree": 0, "too_close_to_tell": 1}, "mean_difference": -8.17, "mean_absolute_difference_as_percent_of_the_mean_size": 9.9, "mean_absolute_difference_in_changes_between_members_as_percent_of_their_mean_size": 15.8}, "LC-ωPBE-D3(BJ) against ωB97M-V": {"on_each_member's_sign": {"agree": 3, "disagree": 0}, "on_each_pair's_order": {"agree": 2, "disagree": 0, "too_close_to_tell": 1}, "mean_difference": 13.3, "mean_absolute_difference_as_percent_of_the_mean_size": 16.2, "mean_absolute_difference_in_changes_between_members_as_percent_of_their_mean_size": 40.8}, "CCSD(T) against ωB97M-V": {"on_each_member's_sign": {"agree": 3, "disagree": 0}, "on_each_pair's_order": {"agree": 1, "disagree": 0, "too_close_to_tell": 2}, "mean_difference": 15.4, "mean_absolute_difference_as_percent_of_the_mean_size": 18.7, "mean_absolute_difference_in_changes_between_members_as_percent_of_their_mean_size": 47.4}, "ωB97M-V in C-PCM against ωB97M-V": {"on_each_member's_sign": {"agree": 3, "disagree": 0}, "on_each_pair's_order": {"agree": 0, "disagree": 0, "too_close_to_tell": 3}, "mean_difference": 10.6, "mean_absolute_difference_as_percent_of_the_mean_size": 12.9, "mean_absolute_difference_in_changes_between_members_as_percent_of_their_mean_size": 105.3}}}, {"quantity": "the free energy of the whole reaction with the neutral reagent, between separate molecules with no explicit water at 25 °C, in kJ/mol", "methods_and_checks": ["Each cluster is a free molecule, whose name gives the bond that breaks after a dash, or as atoms 1 and 2 of its SMILES, and one step's rate isn't a film's etch rate. The functionals' values are def2-TZVPD single points by PySCF 2.15.1, in SMD water unless another continuum is named, on B3LYP-D4's structures, which a learned potential proposed, and with B3LYP-D4's vibrations. Any CCSD(T) is Psi4 1.11's DLPNO, with MP2's correction to the basis limit and ωB97M-V's solvation. The separate reactants are the cluster alone, and the etchant with its waters, each at 1 mol/L but for water, which is pure.", "Against eight measured equilibria, ωB97M-V's net reactions are 28 kJ/mol (109%) too favourable for the four in which HF replaces a borate's OH, and 6 (47%) off on average for the rest."], "members": [{"member": "Si(SiH₃)(OH)₂–SiH₃", "ωB97M-V": -127.6, "PBE0-D3(BJ)": -106.6, "r²SCAN-D4": -122.2, "LC-ωPBE-D3(BJ)": -113.1, "CCSD(T)": -122.5, "ωB97M-V in C-PCM": -131.7}, {"member": "Si(SiH₃)(OH)F–SiH₃", "ωB97M-V": -129.8, "PBE0-D3(BJ)": -108.7, "r²SCAN-D4": -123.7, "LC-ωPBE-D3(BJ)": -115.6, "CCSD(T)": -125.1, "ωB97M-V in C-PCM": -134.3}, {"member": "Si(SiH₃)F₂–SiH₃", "ωB97M-V": -133.8, "PBE0-D3(BJ)": -112.8, "r²SCAN-D4": -127.5, "LC-ωPBE-D3(BJ)": -120.1, "CCSD(T)": -129.5, "ωB97M-V in C-PCM": -138.4}], "agreement": {"margin": 4.0, "all methods": {"on_each_member's_sign": {"agree": 3, "disagree": 0}, "on_each_pair's_order": {"agree": 1, "disagree": 0, "too_close_to_tell": 2}}, "PBE0-D3(BJ) against ωB97M-V": {"on_each_member's_sign": {"agree": 3, "disagree": 0}, "on_each_pair's_order": {"agree": 1, "disagree": 0, "too_close_to_tell": 2}, "mean_difference": 21.0, "mean_absolute_difference_as_percent_of_the_mean_size": 16.1, "mean_absolute_difference_in_changes_between_members_as_percent_of_their_mean_size": 1.6}, "r²SCAN-D4 against ωB97M-V": {"on_each_member's_sign": {"agree": 3, "disagree": 0}, "on_each_pair's_order": {"agree": 1, "disagree": 0, "too_close_to_tell": 2}, "mean_difference": 5.93, "mean_absolute_difference_as_percent_of_the_mean_size": 4.6, "mean_absolute_difference_in_changes_between_members_as_percent_of_their_mean_size": 14.5}, "LC-ωPBE-D3(BJ) against ωB97M-V": {"on_each_member's_sign": {"agree": 3, "disagree": 0}, "on_each_pair's_order": {"agree": 1, "disagree": 0, "too_close_to_tell": 2}, "mean_difference": 14.1, "mean_absolute_difference_as_percent_of_the_mean_size": 10.8, "mean_absolute_difference_in_changes_between_members_as_percent_of_their_mean_size": 12.9}, "CCSD(T) against ωB97M-V": {"on_each_member's_sign": {"agree": 3, "disagree": 0}, "on_each_pair's_order": {"agree": 1, "disagree": 0, "too_close_to_tell": 2}, "mean_difference": 4.7, "mean_absolute_difference_as_percent_of_the_mean_size": 3.6, "mean_absolute_difference_in_changes_between_members_as_percent_of_their_mean_size": 12.9}, "ωB97M-V in C-PCM against ωB97M-V": {"on_each_member's_sign": {"agree": 3, "disagree": 0}, "on_each_pair's_order": {"agree": 1, "disagree": 0, "too_close_to_tell": 2}, "mean_difference": -4.4, "mean_absolute_difference_as_percent_of_the_mean_size": 3.4, "mean_absolute_difference_in_changes_between_members_as_percent_of_their_mean_size": 8.1}}}]}